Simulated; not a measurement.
{"formula": "Sr3GaN3", "space_group": "Pnma", "property": "orbital make-up of the electronic states", "method": {"name": "r²SCAN, with Löwdin's projections of the states", "program": "our DFT code", "known_error": "In our tests on 61 crystals, our DFT code and VASP agreed within 0.05 eV on a centre and 1 point on a share nine times in ten, but another choice of orbitals often changes a share by 10 to 60% of itself, and typically moves a centre by 0.1 eV, or by 0.3 for an early metal's d and 0.7 for a metal's p."}, "notes": ["Our DFT code projects the states on free atoms' orbitals, made orthogonal by Löwdin's method, and our own script averages over energy, so counts and shares are approximate.", "A shell's centre is the mean energy of the middle 80% of its filled states, over all its element's atoms, and its marks are the means around their 10% and 90% points. Its count includes its share of the bonds, so a formally empty shell has one too.", "Energies are from the valence-band top, and states are counted down to −12 eV, or −17 for Ga 4s. A shell may have gaps between its marks, so its centre is a mean and needn't be a level. Weight in a distant band can pull a mark far out, and the centre too.", "The shares of the highest filled and the lowest empty state are means over any states that are degenerate with them. Those within 0.3 eV can differ, since a flatter band nearby can outweigh that state.", "The empty d shell of Sr is projected on for the shares, and not for the counts.", "The d shell of Sr is wide enough to take in part of the neighbours' states, so its weight in the filled states can be too high.", "The remaining notes are on the crystal's structure and ground state.", "The gap in r²SCAN is typically 20 to 30% too narrow, by our tests."], "caution": "Some of these results are doubtful; see the notes after them.", "values": {"filled_shells": {"Ga 4s": {"electrons_per_atom": 0.9, "centre_eV": -6.53, "lower_mark_eV": -13.1, "upper_mark_eV": -4.3}, "Ga 4p": {"electrons_per_atom": 1.3, "centre_eV": -3.6, "lower_mark_eV": -11.7, "upper_mark_eV": -1.6}, "N 2p": {"electrons_per_atom": 4.6, "centre_eV": -1.25, "lower_mark_eV": -3.3, "upper_mark_eV": -0.3}}, "shares_within_0.3_eV_of_the_valence_band_top_percent": {"N 2p": 84, "Sr 4d": 11, "the rest": 5}, "shares_within_0.3_eV_of_the_conduction_band_bottom_percent": {"Sr 4d": 14, "N 2p": 12, "Ga 4p": 9, "Ga 4s": 7, "the rest": 58}, "shares_of_the_highest_filled_state_percent": {"N 2p": 88, "Sr 4d": 9, "the rest": 3}, "shares_of_the_lowest_empty_state_percent": {"Ga 4p": 9, "Ga 4s": 7, "N 2p": 6, "Sr 4d": 5, "the rest": 73}}, "structure": {"cell": {"a": 11.325, "b": 3.621, "c": 11.705}, "sites": [["Sr", "4c", 0.0866, 0.25, 0.097], ["Sr", "4c", 0.2774, 0.25, 0.3057], ["Sr", "4c", 0.3719, 0.25, 0.0128], ["Ga", "4c", 0.0409, 0.25, 0.7106], ["N", "4c", 0.0412, 0.25, 0.3444], ["N", "4c", 0.0714, 0.25, 0.8755], ["N", "4c", 0.2068, 0.25, 0.639]], "relaxed_in": "r²SCAN", "starting_structure": "a calculated one from the Alexandria database"}, "ground_state": {"method": "r²SCAN", "program": "our DFT code", "energy_above_hull_meV_per_atom": 84, "magnetic_order": "none"}, "notes_on_the_results": {"notes": ["What a shell has below the lowest energy that is counted, as in the 2s bands of N, O and F, is left out, so its count can be short. That limit may run through a band here, so the marks and centres of Ga 4p may depend on it.", "The rest of the states lies in shells that aren't named, such as most elements' outer s, or in no orbital, as between the atoms. At the conduction-band bottom it is so large that the named shells are a poor description. Most metals' empty p shells aren't projected on, so their neighbours' counts and shares take in part of that weight.", "The remaining notes are on the crystal's structure and ground state.", "The crystal lies 84 meV per atom above another structure of this formula, a measured one (COD 4313275) in space group P6_3/m."]}, "run_times": {"this_property": ["Our DFT code, r²SCAN single point with density of states, 2 runs (28 atoms, 63 k-points, 375-point k-mesh for the density of states): 33 to 77 s each on 16 vCPUs.", "Of these, the runs added for the analysis of the shells (methods run: r²SCAN) used 8.8 vCPU-minutes.", "Of these, the runs added for the analysis of the band edges (methods run: r²SCAN) used 21 vCPU-minutes.", "A calculation may also rest on runs that weren't added for it."]}}